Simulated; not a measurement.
{"formula": "Co3Pt5", "space_group": "P4/mmm", "property": "surface energy and work function", "of": {"face": "(1 0 0)", "terminations": ["CoPt3, with Co2Pt2 at 1.35 Å beneath it as cut", "Co2Pt2, with CoPt3 at 1.35 Å beneath it as cut"]}, "method": {"name": "r²SCAN on a slab", "program": "dft", "known_error": "In our r²SCAN tests on four faces of Fe and Ni, work functions were 0.25 to 1.0 eV too low, and Fe's mean surface energy matched measurement; other magnets' are untested."}, "notes": ["The slab was started in the crystal's magnetic order, and no other was tried at the face.", "The surface stress is rough: in our test on one face of a metal, it went from 0.8 to 1.9 N/m with the mesh and the thickness.", "The moments are sizes, for each element's outermost atoms, however deep those lie. Each is within a sphere whose radius is about 0.4 of its atom's shortest bond, so a change in that bond at the face changes the value by that alone.", "The cut breaks 29.3 Co–Pt (2.62 to 2.66 Å), 22.0 Pt–Pt (2.70 to 2.86 Å) and 7.3 Co–Co (2.70 Å) bonds per nm², for the two new faces together.", "The slab's two sides differ, so its energy and stress are their means, and any pair of numbers is in the order of the terminations.", "The slab is bare and stoichiometric. A learned potential (PET-OMat) chose its cut and starting positions, from which r²SCAN relaxed it, with its middle held. A reconstruction may have been missed, and no other thickness was tried.", "The values leave out spin–orbit coupling.", "The remaining notes are on the crystal's structure and ground state.", "r²SCAN can give a metal moments that are too large, or that the real one lacks, and can choose the wrong order."], "values": {"mean_surface_energy_J_per_m2": 2.13, "work_function_eV": [4.73, 4.64], "mean_tensile_surface_stress_averaged_over_directions_N_per_m": 1.1, "outer_atoms_move_out_from_slab_middle_A": [{"Co": -0.31, "Pt": -0.06}, {"Co": -0.29, "Pt": -0.05}], "moment_within_spheres_of_topmost_atoms_μB": [{"Co": 2.28, "Pt": 0.36}, {"Co": 2.24, "Pt": 0.33}], "their_moment_within_spheres_in_the_crystal_μB": [{"Co": 2.26, "Pt": 0.35}, {"Co": 2.24, "Pt": 0.32}]}, "structure": {"cell": {"a": 2.704, "c": 15.154}, "sites": [["Co", "1a", 0, 0, 0], ["Co", "2h", 0.5, 0.5, 0.3775], ["Pt", "1b", 0, 0, 0.5], ["Pt", "2g", 0, 0, 0.2593], ["Pt", "2h", 0.5, 0.5, 0.1191]], "relaxed_in": "r²SCAN", "starting_structure": "a calculated one from the Alexandria database", "slab": {"atoms": 32, "thickness_A": 10.8, "surface_cell": {"a": 2.7, "b": 15.15, "gamma": 90.0}}}, "ground_state": {"method": "r²SCAN", "program": "dft", "energy_above_hull_meV_per_atom": 0, "magnetic_order": "ferromagnetic"}, "notes_on_the_results": {"notes": ["Another cut of this face gives 2.22 J/m²."]}, "run_times": {"this_property": ["The learned potential PET-OMat, first guess at the structure, which DFT may not use (8 atoms): 7 s on 4 vCPUs (AMD EPYC).", "The learned potential PET-OMat, screening and relaxations of candidate slabs, 3 runs (at most 96 atoms): from 29 s (1 face) to 2.6 min (15 faces) on 16 vCPUs, summing to 3.6 min.", "r²SCAN relaxation in a fixed cell, 4 runs (spin-polarised, cell with vacuum): from 19 s (8 atoms, 196 k-points, 5 steps) to 2.6 min (40 atoms, 28 k-points, 5 steps) on 16 vCPUs (AMD EPYC), summing to 6.5 min.", "r²SCAN single point, 6 runs (spin-polarised): from 22 s (8 atoms, 2,000 k-points) to 2.8 min (32 atoms, 80 k-points, cell with vacuum) on 16 vCPUs (AMD EPYC), summing to 8.8 min.", "r²SCAN single point (8 atoms, 400 k-points, spin-polarised, cell with vacuum): 57 s on 4 vCPUs (AMD EPYC).", "Together these used 5.1 vCPU-hours.", "These runs were for 4 cuts of its faces together."]}}